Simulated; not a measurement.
{"formula": "MnZr3Se6", "space_group": "R-3", "property": "relaxed structure and formation energy", "method": {"name": "r²SCAN", "program": "dft", "known_error": "On magnetic metals in our tests, it missed measured formation enthalpies by 0.08 eV per atom and volumes by 2% on average. Its competing phases and elements may have used any of our builds. Put on one zero, their energies agreed within 0.13 meV per atom in nine of ten, but about one magnetic run in fifty ended in another state."}, "notes": ["A learned potential took the relaxation's first steps, and DFT finished it. No distortion of lower symmetry was looked for, except any that an order of spins or orbitals brings, so the crystal may be unstable against one.", "The hull is built from a list of measured and predicted phases of these elements, in the same method. Most of those were relaxed by a learned potential and then loosely by DFT, which in a few left the potential's cell as it was.", "In our tests the cohesive energies of 22 transition metals missed by 0.4 eV per atom on average, and a compound carries its elements' errors in proportion.", "The states at the Fermi level are averaged over about 0.1 eV.", "A label such as Zr1 counts that element's sites, in the structure's order.", "Through its 6 Se, Mn shares faces with 2 Zr, and corners with 12 Zr. Through its 6 Se, Zr1 shares edges with 6 Zr, and corners with 6 Mn. Through its 6 Se, Zr2 shares a face with 1 Mn, edges with 6 Zr, and corners with 3 Mn.", "Our list of phases has no other structure of this formula, so none was compared.", "Without a U, r²SCAN can turn an insulating sulfide or selenide with moments into a metal, as r²SCAN did GaV₄S₈ in our tests, though most such metals had no gap in HSE06 either.", "r²SCAN can give a metal moments that are too large, or that the real one lacks, and can choose the wrong order."], "values": {"formation_energy_eV_per_atom": -1.461, "energy_above_hull_meV_per_atom": 0, "cohesive_energy_eV_per_atom": 5.01, "band_gap_eV": 0.0, "states_at_fermi_level_per_eV_per_atom": 0.35, "unenhanced_sommerfeld_coefficient_mJ_per_K2_per_mol_of_atoms": 0.81, "density_g_per_cm3": 5.7, "volume_Å3_per_atom": 23.38, "magnetic_order": "antiferromagnetic", "kind_of_order_is_decided_in_this_method": true, "net_moment_μB_per_formula_unit": 0.0, "dimensions_of_bonding": 3, "is_polar": false, "nearest_neighbours_Å": {"Mn–Se": 2.67, "Zr–Se": 2.71}, "neighbours": {"Mn": "6 Se at 2.67 Å and 2 Zr at 3.19 Å [MnSe₆ octahedron]", "Zr1": "6 Se at 2.71 Å [ZrSe₆ octahedron]", "Zr2": "6 Se (3 at 2.71 and 3 at 2.73 Å) and 1 Mn at 3.19 Å [ZrSe₆ octahedron]", "Se": "1 Mn at 2.67 Å and 3 Zr (2 at 2.71 and 1 at 2.73 Å)"}, "shortest_distances_of_other_pairs_Å": {"Zr–Zr": 3.76}, "lowest_mixture_of_other_formulas": [{"formula": "MnZr4Se8", "space_group": "C2/m", "share_of_atoms": 0.65, "formation_energy_eV_per_atom": -1.491, "structure_is_by_analogy": true}, {"formula": "Zr2Se3", "space_group": "Cc", "share_of_atoms": 0.25, "formation_energy_eV_per_atom": -1.59, "structure_is_by_analogy": true}, {"formula": "MnSe", "space_group": "F-43m", "share_of_atoms": 0.1, "formation_energy_eV_per_atom": -0.94, "structure_is_from": "the Materials Project"}], "energy_above_that_mixture_meV_per_atom": 0}, "structure": {"cell": {"a": 6.52, "c": 19.052}, "sites": [["Mn", "3a", 0, 0, 0], ["Zr", "3b", 0, 0, 0.5], ["Zr", "6c", 0, 0, 0.1674], ["Se", "18f", 0.0001, 0.3319, 0.5855]], "relaxed_in": "r²SCAN", "before_relaxation": {"source": "a guess, made by putting other elements into another crystal's structure, and relaxing or resizing it with learned potentials", "space_group": "R-3", "cell": {"a": 6.513, "c": 19.08}, "sites": [["Mn", "3a", 0, 0, 0], ["Zr", "3b", 0, 0, 0.5], ["Zr", "6c", 0, 0, 0.1683], ["Se", "18f", 0.0003, 0.3321, 0.5854]]}}, "notes_on_the_results": {"notes": ["The formation energy is relative to antiferromagnetic δ-Mn (lower in r²SCAN than its usual form), ω-Zr (lower in r²SCAN than its usual form) and trigonal Se.", "The MnSe in the mixture lies 40 meV per atom below its usual form, which is in space group Fm-3m (COD 1541251).", "The relaxed crystal is itself among the listed phases, one built by analogy with a form of MnTi₃Se₆."]}, "run_times": {"relaxation_and_ground_state": ["The learned potential PET-OMat, first guess at the structure, which DFT may not use (10 atoms): 8 s on 4 vCPUs (AMD EPYC).", "r²SCAN single point, 2 runs (10 atoms, spin-polarised): 10 s (50 k-points) and 12 s (98 k-points, light settings) on 4 vCPUs (AMD EPYC).", "r²SCAN single point, 10 runs (spin-polarised): from 8 s (10 atoms, 200 k-points, light settings) to 88 s (20 atoms, 256 k-points) on 16 vCPUs (AMD EPYC), summing to 4.3 min.", "r²SCAN relaxation, 2 runs (spin-polarised): 28 s (10 atoms, 196 k-points, 6 steps) and 57 s (20 atoms, 90 k-points, 4 steps) on 16 vCPUs (AMD EPYC).", "r²SCAN single point with band energies (20 atoms, 256 k-points, bands at 274 k-points, spin-polarised): 2.8 min on 16 vCPUs (AMD EPYC).", "Together these used 2.3 vCPU-hours."]}}